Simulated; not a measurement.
{"formula": "CuMnS2", "space_group": "Pmma", "property": "orbital make-up of the electronic states", "method": {"name": "r²SCAN, with Löwdin's projections of the states", "program": "our DFT code", "known_error": "In our tests on 61 crystals, our DFT code and VASP agreed within 0.05 eV on a centre and 1 point on a share nine times in ten, but another choice of orbitals often changes a share by 10 to 60% of itself, and typically moves a centre by 0.1 eV, or by 0.3 for an early metal's d and 0.7 for a metal's p."}, "notes": ["Our DFT code projects the states on free atoms' orbitals, made orthogonal by Löwdin's method, and our own script averages over energy, so counts and shares are approximate.", "A shell's centre is the mean energy of the middle 80% of its filled states, over all its element's atoms, and its marks are the means around their 10% and 90% points. Its count includes its share of the bonds, so a formally empty shell has one too.", "Energies are from the Fermi level, and states are counted down to −12 eV, or −17 for S 3p. A shell may have gaps between its marks, so its centre is a mean and needn't be a level. Weight in a distant band can pull a mark far out, and the centre too.", "Densities of states are of both spins, and are converged to about 5%, except beside narrow peaks and in dips. Those at the Fermi level are averaged over about 0.1 eV, so beside a steep edge they take in its tail.", "The rest of the states lies in shells that aren't named, such as most elements' outer s, or in no orbital, as between the atoms. Most metals' empty p shells aren't projected on, so their neighbours' counts and shares take in part of that weight.", "The remaining notes are on the crystal's structure and ground state.", "Another structure of this formula, one from OQMD in space group I-42d, lies 27 meV per atom below the crystal.", "Without a U, r²SCAN can turn an insulating sulfide or selenide with moments into a metal, as r²SCAN did GaV₄S₈ in our tests, though most such metals had no gap in HSE06 either.", "r²SCAN can give a metal moments that are too large, or that the real one lacks, and can choose the wrong order."], "caution": "The crystal's structure or ground state is in some doubt; see the notes after the results.", "structure": {"cell": {"a": 6.129, "b": 3.623, "c": 6.255}, "sites": [["Cu", "2e", 0.25, 0, 0.4931], ["Mn", "2b", 0, 0.5, 0], ["S", "2e", 0.25, 0, 0.8409], ["S", "2f", 0.25, 0.5, 0.2936]], "relaxed_in": "r²SCAN", "starting_structure": "a calculated one from the Alexandria database"}, "values": {"filled_shells": {"Cu 3d": {"electrons_per_atom": 9.6, "centre_eV": -2.44, "lower_mark_eV": -4.3, "upper_mark_eV": -1.3}, "Mn 3d": {"electrons_per_atom": 5.2, "centre_eV": -3.58, "lower_mark_eV": -5.2, "upper_mark_eV": -1.7}, "S 3p": {"electrons_per_atom": 4.9, "centre_eV": -3.83, "lower_mark_eV": -5.9, "upper_mark_eV": -1.1}}, "states_at_the_fermi_level_per_eV_per_atom": 0.27, "mean_states_per_eV_per_atom_in_ranges_from_the_fermi_level": {"−1.5 to 0 eV": 0.57, "−0.3 to 0 eV": 0.29, "0 to 0.3 eV": 0.3, "0 to 1.5 eV": 0.27}, "shares_at_the_fermi_level_percent": {"S 3p": 55, "Mn 3d": 21, "Cu 3d": 18, "the rest": 6}, "states_at_the_fermi_level_per_eV_per_atom_of_its_element": {"Cu 3d": 0.2, "Mn 3d": 0.23, "S 3p": 0.3}}, "ground_state": {"method": "r²SCAN", "program": "our DFT code", "energy_above_hull_meV_per_atom": 41, "magnetic_order": "ferromagnetic", "kind_of_order_is_decided_in_this_method": false}, "notes_on_the_results": {"notes": ["Within 1.5 eV of the Fermi level the density of states, per eV and atom and averaged over about 0.1 eV, is highest (1.28) at the lower end of that range. Within 1.5 eV of the Fermi level it is lowest (0.17) at +1.20 eV.", "The remaining notes are on the crystal's structure and ground state.", "The magnetic order is undecided, since the lowest states are too close to rank with confidence."]}, "run_times": {"this_property": ["Our DFT code, r²SCAN single point with density of states (8 atoms, 360 k-points, 2,178-point k-mesh for the density of states, spin-polarised): 26 s on 16 vCPUs (AMD EPYC)."]}}